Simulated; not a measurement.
{"formula": "NaH", "space_group": "Fm-3m", "property": "the cohesive energy, and the share of it that comes from correlation", "method": {"name": "AFQMC on cohesion, starting from the crystal as relaxed in r²SCAN", "program": "Our DFT code; VASP 6.6.1", "as_run": ["Our DFT code calculated the energy by auxiliary-field quantum Monte Carlo (AFQMC) for the structure that r²SCAN relaxed, in a supercell of 8 atoms at one k-point, with a basis made from PBEsol's orbitals. VASP carried it to the infinite crystal by the random-phase approximation (RPA) on Hartree–Fock orbitals."], "by_quantity": ["cohesive energy: AFQMC"], "in_general": "Auxiliary-field quantum Monte Carlo (AFQMC), without a constraint, in a supercell of up to 168 electrons, carried to the infinite crystal by Hartree–Fock and the random-phase approximation (RPA). It leaves out vibrations and spin–orbit coupling. Our DFT code does the random walk, with harder atomic datasets than a ground state's, at their own cutoff. VASP gives Hartree–Fock and the RPA. Our own scripts choose the supercells, extrapolate in the basis and the k-mesh, and add the parts.", "caveats": ["The error is judged from tests against measurements, the walk's noise and the supercell's shape."]}, "notes": ["Our DFT code calculated the energy by auxiliary-field quantum Monte Carlo (AFQMC) for the structure that r²SCAN relaxed, in a supercell of 8 atoms at one k-point, with a basis made from PBEsol's orbitals. VASP carried it to the infinite crystal by the random-phase approximation (RPA) on Hartree–Fock orbitals.", "The error is judged from tests against measurements, the walk's noise and the supercell's shape. Much of it cancels between two forms of one formula, whose corrections have differed by about 0.02 eV per atom in our runs. The walk had 104 orbitals, and was carried to a complete basis by walking with more for each electron in a cell of 2 atoms."], "caution": "Some of these results are doubtful; see the notes after them.", "structure": {"cell": {"a": 4.794}, "sites": [["Na", "4a", 0, 0, 0], ["H", "4b", 0.5, 0.5, 0.5]], "relaxed_in": "r²SCAN", "starting_structure": "a measured one from the Crystallography Open Database"}, "values": {"cohesive_energy_by_AFQMC_in_eV_per_atom": 2.04, "correction_by_AFQMC_to_the_cohesive_energy_in_eV_per_atom": 0.05, "share_of_the_cohesive_energy_that_comes_from_correlation_in_%": 30}, "notes_on_the_results": {"notes": ["Cohesive energy by AFQMC: 2.04 ± 0.06 eV per atom, from free atoms that are calculated in the same way, without zero-point motion.", "r²SCAN itself gives 1.99 eV per atom, so the correction by AFQMC is 0.05 ± 0.06.", "That correction is no more than its error, so it doesn't settle whether the two methods disagree.", "On the same structure, Hartree–Fock gives 1.43 eV per atom, and with the RPA's correlation on its orbitals it gives 1.89. The walk adds 0.15 to that, since the RPA overstates the free atoms' correlation more than the crystal's. So correlation gives 30 ± 2% of the cohesive energy."], "on_the_method": {"uncertainty_of_the_calculation": {"cohesive energy": "0.06 eV per atom"}}}, "run_times": {"this_calculation": ["Our DFT code, PBEsol ground state (2 atoms, 150 k-points): 1 s on 4 vCPUs (Intel Xeon).", "Our DFT code, free-projection AFQMC energy with its PBEsol orbitals, 4 runs (1 k-point): from 6 s (2 atoms, 8 correlated electrons, 48 orbitals, statistical error of 0.8 meV per atom) to 88 s (8 atoms, 32 correlated electrons, 104 orbitals, statistical error of 0.3 meV per atom) on 16 vCPUs, summing to 2.5 min."]}}